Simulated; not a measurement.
{"formula": "La6As2PS3", "space_group": "C2/m", "property": "relaxed structure and formation energy", "method": {"name": "r²SCAN+rVV10", "program": "dft"}, "notes": ["A learned potential took the relaxation's first steps, and DFT finished it. No distortion of lower symmetry was looked for, except any that an order of spins or orbitals brings, so the crystal may be unstable against one.", "The hull is built from a list of measured and predicted phases of these elements, in the same method. Most of those were relaxed by a learned potential and then loosely by DFT, which in a few left the potential's cell as it was.", "The states at the Fermi level are averaged over about 0.1 eV.", "A label such as La1 counts that element's sites, in the structure's order.", "Our list of phases has no other structure of this formula, so none was compared."], "structure": {"cell": {"a": 18.476, "b": 4.251, "c": 8.477, "beta": 102.81}, "sites": [["La", "4i", 0.1648, 0, 0.0804], ["La", "4i", 0.1659, 0, 0.5846], ["La", "4i", 0.4993, 0, 0.2451], ["As", "4i", 0.3335, 0, 0.6668], ["P", "2a", 0, 0, 0], ["S", "2c", 0, 0, 0.5], ["S", "4i", 0.3327, 0, 0.1665]], "relaxed_in": "r²SCAN+rVV10", "before_relaxation": {"source": "a calculated one from the Alexandria database", "space_group": "C2/m", "cell": {"a": 18.534, "b": 4.265, "c": 8.487, "beta": 102.96}, "sites": [["La", "4i", 0.1648, 0, 0.0799], ["La", "4i", 0.1656, 0, 0.5849], ["La", "4i", 0.4991, 0, 0.2443], ["As", "4i", 0.3334, 0, 0.6668], ["P", "2a", 0, 0, 0], ["S", "2c", 0, 0, 0.5], ["S", "4i", 0.3328, 0, 0.1666]]}}, "values": {"formation_energy_eV_per_atom": -2.183, "energy_above_hull_meV_per_atom": 4, "cohesive_energy_eV_per_atom": 5.87, "band_gap_eV": 0.0, "states_at_fermi_level_per_eV_per_atom": 0.36, "unenhanced_sommerfeld_coefficient_mJ_per_K2_per_mol_of_atoms": 0.85, "density_g_per_cm3": 5.68, "volume_Å3_per_atom": 27.05, "magnetic_order": "none", "dimensions_of_bonding": 3, "is_polar": false, "nearest_neighbours_Å": {"La–P": 2.97, "La–S": 2.99, "La–As": 3.01}, "neighbours": {"La1": "1 P at 2.97 Å, 3 S (2 at 2.99 and 1 at 3.03 Å) and 2 As at 3.01 Å [LaPS₃As₂ octahedron]", "La2": "3 S at 2.99 Å and 3 As (2 at 3.01 and 1 at 3.02 Å) [LaS₃As₃ octahedron]", "La3": "2 P at 2.97 Å, 3 S (1 at 3.00 and 2 at 3.03 Å) and 1 As at 3.01 Å [LaP₂S₃As octahedron]", "As": "6 La (5 at 3.01 and 1 at 3.02 Å)", "P": "6 La at 2.97 Å", "S1 and S2": "6 La at 2.99 to 3.03 Å"}, "lowest_mixture_of_other_formulas": [{"formula": "La3As2S", "space_group": "Immm", "share_of_atoms": 0.5, "formation_energy_eV_per_atom": -2.078, "structure_is_from": "Alexandria"}, {"formula": "La3PS2", "space_group": "Immm", "share_of_atoms": 0.5, "formation_energy_eV_per_atom": -2.296, "structure_is_from": "Alexandria"}], "energy_above_that_mixture_meV_per_atom": 4}, "notes_on_the_results": {"notes": ["Through its 2 As, 1 P and 3 S, La1 shares edges with 12 La, and corners with 6 La (La–P/S/As–La 179 to 180°). Through its 3 As and 3 S, La2 shares edges with 12 La, and corners with 6 La (La–S/As–La 179 to 180°). Through its 1 As, 2 P and 3 S, La3 shares edges with 12 La, and corners with 6 La (La–P/S/As–La 179 to 180°).", "The formation energy is relative to double hcp La, grey As, black P (measured enthalpies usually start from red P or else from white P, which lies higher) and orthorhombic S₈.", "No lower state came from starting with parallel spins."], "on_the_method": {"known_error": "On compounds with a large volume per atom in our tests, it missed measured formation enthalpies by 0.06 eV per atom and volumes by 1.7% on average. Its competing phases and elements may have used any of our builds. Put on one zero, their energies agreed within 0.13 meV per atom in nine of ten, but about one magnetic run in fifty ended in another state."}}, "run_times": {"relaxation_and_ground_state": ["The learned potential PET-MAD, first guess at the structure, which DFT may not use (12 atoms): 10 s on 4 vCPUs (AMD EPYC).", "r²SCAN+rVV10 single point (12 atoms, 36 k-points, spin-polarised): 22 s on 4 vCPUs (AMD EPYC).", "r²SCAN+rVV10 single point, 4 runs (12 atoms): from 8 s (120 k-points, light settings) to 16 s (288 k-points) on 16 vCPUs (AMD EPYC), summing to 47 s.", "r²SCAN+rVV10 relaxation (12 atoms, 135 k-points, 4 steps): 15 s on 16 vCPUs (AMD EPYC).", "r²SCAN+rVV10 single point with band energies (12 atoms, 162 k-points, bands at 225 k-points): 21 s on 16 vCPUs (AMD EPYC).", "Together these used 24 vCPU-minutes."]}}